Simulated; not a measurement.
{"molecule": "CoOI", "what": "The cross section and rate for the ionisation of iodooxocobalt by electrons, with its polarisability, in the gas", "formula": "CoIO", "about": "Each species is calculated as one molecule in vacuum, in its lowest form found. Molecules are chosen to fill series, and some have never been made.", "series": ["The ions of MOI, in the gas", "The ions of Co(O)X, in the gas", "The ions of CoOIₙ, in the gas"], "method": {"structure": "The lowest form found of the neutral, a quintet, from starts that the learned potential OrbMol-v2 proposed. It was relaxed in ωB97X-D3(BJ), in PySCF.", "cross_section": "The binary-encounter-Bethe (BEB) model of Kim and Rudd (Phys. Rev. A 50, 3954), a formula with no fitted constant, on the binding and kinetic energies of Hartree–Fock orbitals from PySCF 2.15.1. Those are in def2-TZVP. The level with the largest share (92%) of the orbital that ωB97X-D3(BJ)'s ion lacks is moved to ωB97M-V's vertical ionisation energy, as is any that lies above that, and the others keep Hartree–Fock's energies, which are often too deep. The rates depend strongly on those levels, so they're rougher than the peak. It's the total over all the ions that a collision gives, but leaves out excitation followed by autoionisation. Orbitals of like energies are listed together. Atoms beyond Ne have that basis uncontracted, and SBKJC core potentials, after Huo and Kim (Chem. Phys. Lett. 319, 576). Ionisation from those cores is left out.", "on_G₀W₀'s_levels": "The same sum, on ωB97X-D3(BJ)'s orbitals in that basis, with their binding energies from PySCF's G₀W₀ (density-fitted, by analytic continuation), and with no level moved. Each estimates a band of the photoelectron spectrum, without spin–orbit coupling, though beyond about 20 eV a real band often breaks up into satellites. Levels that DFT puts deeper than 40 eV only keep DFT's energies, and are marked so. A level's make-up is Löwdin's, in the free atoms' orbitals. Each spin has levels of its own, which only roughly stand for the ion's multiplets.", "dipole_and_polarisability": "ωB97M-V without its VV10 term, in PySCF, with all electrons in x2c-TZVPPall and diffuse functions. The polarisability is the electronic part alone, from the dipole in small static fields."}, "checks_against_measurements": ["On 1 measured peak cross section of a transition metal's compound, BEB on Hartree–Fock's levels is off by 0.30 Å² (2.0%), but that is too few to judge. BEB on G₀W₀'s levels is off by 9.7%.", "The rates, and the cross sections away from the peak, aren't checked.", "On 23 measured first photoelectron bands of transition metals' compounds (mostly closed shells), G₀W₀ is off by a mean of 0.25 eV (2.6%) and at most 0.7 eV, which passes the limit of 5% that was set beforehand. Their deeper levels aren't checked.", "On 16 measured polarisabilities (of hydrides, halides, three metallocenes and OsO4), ωB97M-V is off by a mean of 0.31 Å³ (3.6%), which passes the limit of 6% that was set beforehand, as do its trends. It had no case like this one, so this counts as unchecked."], "doubts": ["Some of these results are doubtful; see the notes after them."], "vertical_ionisation_energy_eV": {"ωB97M-V": 9.65, "PBE0-D3(BJ)": 9.7, "r²SCAN-D4": 9.64, "B2GP-PLYP-D3(BJ)": 9.72, "CCSD(T)": 9.7}, "Hartree–Fock_orbitals_[binding_eV,kinetic_eV,electrons]": [[10.1, 16.4, 3, "moved to the ionisation energy"], [10.3, 13.0, 1], [11.6, 17.7, 2], [13.4, 57.9, 1], [14.5, 78.5, 1], [14.5, 87.6, 2], [16.3, 107.6, 1], [16.3, 194.4, 1], [17.0, 190.2, 1], [19.7, 219.8, 1], [20.9, 186.4, 2], [21.0, 208.4, 1], [21.9, 211.7, 1], [24.0, 11.1, 1], [24.1, 22.7, 1], [31.9, 79.7, 1], [36.5, 84.8, 1], [78.9, 113.7, 3], [88.8, 116.3, 3], [122.9, 60.1, 1], [131.3, 61.0, 1], [559.9, 794.5, 2]], "BEB_cross_section_Å²": {"10 eV": 0.106, "12 eV": 0.945, "15 eV": 2.46, "20 eV": 4.58, "30 eV": 7.14, "50 eV": 8.93, "70 eV": 9.15, "100 eV": 8.77, "200 eV": 7.04, "500 eV": 4.31, "1000 eV": 2.68}, "its_peak": {"eV": 66, "Å²": 9.16}, "BEB_rate_coefficient_for_Maxwellian_electrons_m³_per_s": {"kT = 2 eV": {"value": 4.4e-16, "with_the_methods'_highest_and_lowest_ionisation_energies": [4.2e-16, 4.4e-16]}, "kT = 3 eV": {"value": 3.1e-15, "with_the_methods'_highest_and_lowest_ionisation_energies": [3e-15, 3.1e-15]}, "kT = 5 eV": {"value": 1.7e-14, "with_the_methods'_highest_and_lowest_ionisation_energies": [1.7e-14, 1.7e-14]}, "kT = 10 eV": {"value": 7.6e-14, "with_the_methods'_highest_and_lowest_ionisation_energies": [7.6e-14, 7.7e-14]}}, "on_G₀W₀'s_levels": {"G₀W₀_levels_[binding_eV,kinetic_eV,electrons,make-up]": [[10.0, 16.4, 2, "90% I 5p"], [10.0, 24.3, 2, "95% I 5p"], [11.1, 27.2, 1, "73% I 5p"], [11.4, 21.6, 1, "79% I 5p"], [12.0, 214.7, 1, "100% Co 3d"], [12.2, 102.0, 1, "54% O 2p, 25% Co 3d"], [12.3, 110.8, 2, "50% Co 3d, 44% O 2p"], [12.5, 101.9, 2, "78% O 2p"], [13.6, 83.7, 1, "56% O 2p, 22% Co 3d"], [14.2, 221.3, 1, "100% Co 3d"], [15.2, 225.0, 1, "100% Co 3d"], [15.7, 180.4, 2, "80% Co 3d"], [16.1, 162.7, 1, "63% Co 3d, 26% O 2p"], [21.1, 11.5, 1, "94% I 5s"], [21.2, 13.2, 1, "92% I 5s"], [27.7, 82.5, 1, "88% O 2s"], [30.1, 86.0, 1, "89% O 2s"], [70.1, 113.8, 3, "100% Co 3p", "DFT's"], [74.4, 115.6, 3, "100% Co 3p", "DFT's"], [108.3, 59.9, 1, "99% Co 3s", "DFT's"], [112.4, 60.6, 1, "99% Co 3s", "DFT's"], [524.1, 793.9, 2, "100% O 1s", "DFT's"]], "BEB_cross_section_Å²": {"10 eV": 0.00199, "12 eV": 0.773, "15 eV": 2.37, "20 eV": 4.65, "30 eV": 7.5, "50 eV": 9.61, "70 eV": 9.98, "100 eV": 9.72, "200 eV": 7.98, "500 eV": 4.96, "1000 eV": 3.1}, "its_peak": {"eV": 72, "Å²": 9.98}, "BEB_rate_coefficient_for_Maxwellian_electrons_m³_per_s": {"kT = 2 eV": 3.9e-16, "kT = 3 eV": 2.9e-15, "kT = 5 eV": 1.7e-14, "kT = 10 eV": 7.9e-14}, "agreement": "Its first level, at 9.99 eV, is within 1% of ωB97M-V's vertical ionisation energy without its spin–orbit shift. Its peak is 9% above that on Hartree–Fock's levels, and its rate at kT = 3 eV is 6% below theirs."}, "in_ωB97M-V": {"dipole_moment_D": 0.26, "mean_polarisability_Å³": 10.6}, "atoms_in_ωB97X-D3(BJ)_Å": "Co 0.000 0.000 0.000; O -1.230 0.556 0.892; I 1.855 -0.856 -1.339", "notes_on_the_results": {"doubts": ["The spin–orbit shift, which is only rough for a transition metal's ions, is 0.31 eV for the vertical ionisation energy.", "In ωB97M-V, CoOI⁺ at the neutral's structure is a mixture of spins (⟨S²⟩ is 4.70, against 3.75 for a pure quartet), and no energy is corrected for that."]}, "run_times": ["ωB97X-D3(BJ) relaxations of a neutral species, with its vibrations, and its single points in four functionals and with spin–orbit coupling, and its ions at that structure, its Hartree–Fock orbitals and its dipole in small fields, in PySCF (3 atoms): 736 s on 4 vCPUs (AMD EPYC).", "ωB97X-D3(BJ) single points of a neutral and its cation, with the neutral's Hartree–Fock orbitals and G0W0 levels, in PySCF (3 atoms): 64 s on 4 vCPUs (AMD EPYC)."]}